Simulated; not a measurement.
{"material": "amorphous Si₆₉Mg₃₁ oxynitride with 39% N", "family": "silicate glasses and oxynitrides", "design": {"base": "Si", "second": "Mg", "second_percent": 31, "third": null, "third_percent": 0, "fourth": null, "fourth_percent": 0, "nitrogen": 39}, "nominal_atomic_percent": {"Mg": 12.84, "N": 22.85, "O": 35.73, "Si": 28.58}, "method": "One cell of this glass, which learned potentials quenched from the melt and DFT then relaxed. One cell's values scatter about the glass's. Springs kept the hot anions from pairing. So fast a quench leaves more disorder than a real glass has, and the composition may really crystallise or unmix. VASP then calculated the cells in r²SCAN+rVV10 at one k-point, without spin. A cell counts as relaxed if no force is over 0.15 eV/Å. A learned potential proposes how the ions follow a strain or a field, and directions in which it slides are pinned. That can leave one cell's modulus a fifth too high. The moduli are Voigt's averages, an upper bound. Neighbours are counted within 1.32 times the cation's usual distance to its three nearest anions, and their means are over the cations. The mean bond length averages each kind of bond's median. The formation energy is from the elements' crystals and molecules, whose runs had their own cutoff and k-meshes, with no correction. The electrons' responses are plain r²SCAN's. The spectrum is of independent electrons on a finer mesh, with the empty bands raised by HSE06's shift. Tauc's line is fitted where α is 30,000 to 200,000 per cm, and no gap is given where it ends well below the cells' lowest transitions. The index is at 633 nm, from ε∞ in a finite field, with that spectrum's dispersion.", "check_against_measurements": {"summary": "Against measurements on dense films and bulk glasses of oxides and oxynitrides, this method's mean error, and its root-mean-square error in a change, were: density 1% low and 5% (45 cases); Young's modulus 18% low and 21% (29 cases); index 1% high and 3% (34 cases); dielectric constant κ 3% low and 37% (76 cases); Tauc gap 13% low and 23% (31 cases, and 1 with no value). Over amorphous materials of all sorts, they were 1% high and 2% for 50 bond lengths, and 1% high and 13% for 53 coordination numbers. No formation energy or thermal conductivity was compared.", "properties": {"density": {"bar": "met", "least_change_taken_as_resolved": "12%"}, "Young's modulus": {"bar": "missed, with an error in a change of 21% (23% among films), against a bar of 11% and 64% for predicting no change", "least_change_taken_as_resolved": "26%"}, "refractive index": {"bar": "missed, with an error in a change of 4.1% among films, against a bar of 3.5% and 19% for predicting no change", "least_change_taken_as_resolved": "7%"}, "dielectric constant κ": {"bar": "missed, with an error in a change of 37% (45% among films), against a bar of 15% and 90% for predicting no change", "least_change_taken_as_resolved": "45%"}, "Tauc gap": {"bar": "missed, with an error in a change of 23%, against a bar of 9% and 39% for predicting no change", "least_change_taken_as_resolved": "26%"}, "mean bond length": {"bar": "missed, with an error in a change of 2.7% among films, against a bar of 2% and 22% for predicting no change", "least_change_taken_as_resolved": "4%"}, "mean coordination number": {"bar": "missed, with an error in a change of 13% (15% among films), against a bar of 10% and 69% for predicting no change", "least_change_taken_as_resolved": "17%"}}}, "atoms_in_the_cell": {"Mg": 12, "N": 22, "O": 35, "Si": 28}, "density_g_per_cm3": 2.683, "youngs_modulus_gpa": 120.596, "mean_coordination": 4.25, "mean_bond_length_angstrom": 1.818, "formation_energy_ev_per_atom": -2.176, "bulk_modulus_gpa": 82.434, "shear_modulus_gpa": 48.001, "failures": [], "structure_from_the_learned_potential": {"cubic_cell_side_angstrom": 10.661, "positions_angstrom": {"Mg": [[0.352, 9.452, 5.732], [6.067, 4.239, 9.22], [8.705, 0.219, 1.617], [6.147, 9.374, 1.663], [6.678, 9.528, 9.609], [6.872, 1.464, 8.103], [4.158, 2.027, 6.534], [9.925, 7.054, 5.581], [1.805, 2.68, 7.603], [3.274, 9.977, 5.592], [0.103, 4.998, 3.797], [1.066, 6.575, 0.444]], "N": [[4.884, 5.752, 1.566], [4.459, 5.618, 9.442], [2.255, 4.951, 0.413], [3.28, 1.047, 8.182], [3.268, 7.492, 0.563], [7.497, 4.931, 2.728], [3.014, 2.255, 0.144], [6.475, 3.175, 1.337], [2.957, 2.855, 2.592], [2.557, 6.192, 7.061], [2.253, 2.166, 5.437], [7.138, 5.421, 10.52], [2.009, 9.278, 7.153], [0.024, 3.022, 3.963], [0.599, 0.676, 8.453], [1.172, 7.089, 4.827], [10.633, 2.962, 6.87], [7.035, 7.385, 4.394], [5.572, 2.243, 9.584], [3.541, 3.53, 8.067], [3.91, 8.055, 8.602], [4.904, 8.371, 2.991]], "O": [[0.098, 0.613, 2.681], [9.143, 5.612, 4.705], [9.997, 8.038, 7.156], [9.231, 6.849, 9.551], [2.327, 4.718, 4.597], [0.973, 8.774, 2.336], [5.188, 5.836, 7.263], [0.254, 6.327, 2.292], [1.766, 10.032, 4.409], [9.904, 0.751, 0.258], [2.64, 0.148, 2.029], [8.867, 1.071, 8.313], [9.635, 9.331, 9.376], [7.003, 2.572, 4.11], [5.079, 8.688, 5.829], [7.437, 8.252, 0.389], [8.809, 2.239, 2.255], [6.675, 4.89, 5.267], [4.554, 3.282, 4.888], [7.745, 9.684, 2.807], [4.881, 0.447, 5.713], [7.142, 0.499, 0.316], [1.068, 7.464, 9.06], [10.387, 0.74, 5.815], [9.513, 8.674, 4.567], [6.674, 7.499, 8.804], [0.551, 3.039, 1.328], [5.015, 1.017, 1.554], [6.251, 2.721, 6.75], [7.334, 9.925, 5.369], [4.166, 6.58, 4.898], [2.698, 6.766, 2.871], [5.015, 9.475, 10.639], [6.379, 10.271, 7.782], [2.379, 9.766, 9.876]], "Si": [[2.131, 10.511, 8.411], [3.468, 1.481, 1.639], [2.35, 7.756, 7.872], [7.969, 8.928, 4.221], [4.058, 7.229, 2.132], [10.455, 2.242, 2.532], [10.14, 7.927, 8.72], [7.609, 5.758, 4.24], [1.2, 7.351, 3.13], [2.132, 3.443, 1.091], [10.166, 1.43, 7.319], [7.517, 3.185, 2.688], [6.437, 4.972, 1.335], [6.087, 1.739, 0.492], [9.948, 0.261, 9.466], [3.664, 8.787, 10.166], [6.171, 3.369, 5.267], [7.668, 6.952, 10.138], [3.854, 2.231, 9.27], [0.526, 2.29, 5.361], [2.987, 3.216, 4.289], [3.741, 5.161, 7.88], [1.382, 10.258, 2.877], [2.598, 6.212, 5.268], [5.977, 10.042, 6.226], [5.188, 6.925, 8.512], [5.308, 7.697, 4.503], [3.699, 5.782, 0.279]]}}, "structure_relaxed_by_dft": {"cubic_cell_side_angstrom": 10.64, "positions_angstrom": {"Mg": [[0.346, 9.428, 5.72], [6.061, 4.238, 9.147], [8.691, 0.202, 1.612], [6.133, 9.359, 1.661], [6.679, 9.507, 9.6], [6.863, 1.468, 8.094], [4.149, 2.027, 6.505], [9.897, 7.037, 5.591], [1.806, 2.674, 7.593], [3.264, 9.965, 5.582], [0.097, 4.979, 3.777], [1.059, 6.566, 0.441]], "N": [[4.869, 5.736, 1.566], [4.448, 5.615, 9.42], [2.242, 4.937, 0.397], [3.275, 1.045, 8.15], [3.255, 7.476, 0.566], [7.481, 4.923, 2.728], [3.01, 2.247, 0.132], [6.463, 3.159, 1.349], [2.952, 2.849, 2.576], [2.552, 6.181, 7.036], [2.252, 2.157, 5.419], [7.114, 5.391, 10.485], [2.003, 9.26, 7.134], [0.016, 3.008, 3.947], [0.6, 0.674, 8.439], [1.158, 7.072, 4.822], [10.62, 2.965, 6.852], [7.031, 7.375, 4.394], [5.565, 2.246, 9.565], [3.547, 3.523, 8.035], [3.902, 8.048, 8.584], [4.893, 8.362, 2.996]], "O": [[0.086, 0.6, 2.68], [9.134, 5.592, 4.705], [9.974, 8.058, 7.147], [9.208, 6.834, 9.523], [2.317, 4.705, 4.574], [0.951, 8.753, 2.321], [5.197, 5.819, 7.251], [0.252, 6.3, 2.278], [1.76, 10.007, 4.399], [9.897, 0.774, 0.272], [2.63, 0.141, 2.018], [8.848, 1.085, 8.312], [9.615, 9.321, 9.383], [7.005, 2.565, 4.123], [5.072, 8.661, 5.836], [7.428, 8.224, 0.409], [8.779, 2.215, 2.251], [6.668, 4.889, 5.269], [4.548, 3.285, 4.873], [7.722, 9.675, 2.807], [4.878, 0.448, 5.685], [7.133, 0.485, 0.314], [1.065, 7.452, 9.048], [10.364, 0.733, 5.805], [9.505, 8.649, 4.548], [6.666, 7.496, 8.795], [0.541, 3.029, 1.315], [5.005, 1.006, 1.547], [6.226, 2.723, 6.75], [7.33, 9.902, 5.371], [4.171, 6.545, 4.887], [2.687, 6.769, 2.883], [5.012, 9.451, 10.619], [6.36, 10.257, 7.777], [2.373, 9.755, 9.861]], "Si": [[2.133, 10.486, 8.39], [3.458, 1.474, 1.626], [2.345, 7.739, 7.848], [7.958, 8.912, 4.214], [4.053, 7.217, 2.135], [10.423, 2.228, 2.516], [10.117, 7.922, 8.712], [7.601, 5.75, 4.237], [1.179, 7.336, 3.127], [2.121, 3.431, 1.071], [10.148, 1.436, 7.309], [7.504, 3.176, 2.695], [6.422, 4.95, 1.331], [6.079, 1.735, 0.49], [9.937, 0.274, 9.458], [3.654, 8.767, 10.15], [6.159, 3.371, 5.265], [7.651, 6.926, 10.128], [3.852, 2.226, 9.239], [0.527, 2.286, 5.344], [2.978, 3.205, 4.272], [3.732, 5.155, 7.86], [1.373, 10.231, 2.867], [2.591, 6.2, 5.243], [5.968, 10.021, 6.218], [5.179, 6.925, 8.49], [5.301, 7.677, 4.501], [3.687, 5.768, 0.277]]}}, "run_times": ["melt and quench on the learned potential PET-MAD-S 1.6 (with VASP's single points, to correct its pressure), 6 runs (96 to 104 atoms): 2,822 to 6,201 s each on 4 vCPUs (AMD EPYC, Intel Xeon).", "r²SCAN+rVV10 relaxation in VASP, 6 runs (96 to 104 atoms): 165 to 454 s each on 16 vCPUs (AMD EPYC, Intel Xeon).", "r²SCAN response to a field in VASP, 4 runs (96 to 97 atoms): 654 to 817 s each on 16 vCPUs (AMD EPYC).", "r²SCAN+rVV10 force constants in VASP, 4 runs (96 to 97 atoms): 435 to 624 s each on 16 vCPUs (AMD EPYC).", "r²SCAN+rVV10 elastic constants in VASP, 6 runs (96 to 104 atoms): 711 to 1,168 s each on 16 vCPUs (AMD EPYC, Intel Xeon).", "HSE06 levels in VASP, 4 runs (96 to 97 atoms): 99 to 125 s each on 16 vCPUs (AMD EPYC).", "r²SCAN optical spectrum in VASP, 4 runs (96 to 97 atoms): 346 to 657 s each on 16 vCPUs (AMD EPYC, Intel Xeon)."]}